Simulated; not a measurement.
{"material": "amorphous Zr₀.₇Sc₀.₃O₁.₈₅ on 4H-SiC", "family": "amorphous insulators on GaN and silicon carbide", "design": {"channel": "4H-SiC", "host": "Zr", "guest": "Sc", "share": 0.3, "nitrogen": 0}, "what": "one periodic stack of amorphous Zr₀.₇Sc₀.₃O₁.₈₅ and 4H-SiC(0001), with two interfaces", "formula": "Sc10Zr23C120H24O73Si120", "method": "Quenched from the melt with the learned potential PET-MAD, and partly relaxed in r²SCAN with the channel's inner planes held. The barriers use this stack's line-up, HSE06 edges for the channel, and dielectric-dependent PBE0 edges for the vibrating glass. The channel is two mirrored halves, whose backs are capped with hydrogen and face each other across a gap.", "check_against_measurements": {"summary": "Barriers for holes were compared with 18 photoemission values from three groups, mostly of simple oxides on GaN. A change of insulator within one group's values was 0.63 eV off, against 1.03 eV for predicting no change, but among the metal oxides alone it was hardly better than predicting no change. Barriers for electrons failed the same check (1.6 eV off, no better than no change), and oxynitrides, the interface's own dipole and the other properties are unchecked.", "properties": {"barrier for holes": {"bar": "missed, with an error in a change of 0.63 eV, where 0.5 was allowed and predicting no change gives 1.03", "least_change_taken_as_resolved": "0.65 eV"}}, "failed": {"barrier for electrons": "an error in a change of 1.63 eV, against a bar of 0.50 and 1.60 for predicting no change"}}, "known_limit": "Against 12 measured cases on GaN and SiC, ten of this method's conduction edges were within about 0.8 eV, as often high as low. MgO's was about 3 eV too low, and that of an oxide of Al and Ti 1.5 eV too high. So a change in the barrier for electrons between insulators was no better than predicting none.", "caveats": ["By our own rule, a cell is partly crystallised if its cations' strongest Bragg peak is over half a perfect crystal's. Glassy ones have 0.15 to 0.4 of it, and some lie between.", "The hybrid's gaps of these glasses can miss those of real films by about 2 eV either way. Silica's is 9.9 eV against a measured 8.9 (Afanas'ev and Stesmans, 2000), and MgO's barriers on GaN are 2.3 eV for holes and 0.1 for electrons, against a measured 1.2 and 2.8 (Supardan and colleagues, 2019)."], "quench_ps": 13.8, "partly_crystallised": false, "strongest_bragg_peak_of_the_cations": 0.392, "barriers_ev": {"electrons": 0.063, "holes": 2.486}, "r2scan_gap_at_one_k_point_ev": 2.128, "largest_force_left_ev_angstrom": 0.111, "structure_from_learned_potential": {"lattice_angstrom": [[9.228, 5.328, 0.0], [-9.228, 5.328, 0.0], [0.0, 0.0, 44.125]], "sites_fractional": [["Si", 0.0035, 0.5003, 0.6202], ["Si", 0.1725, 0.8318, 0.6192], ["Si", 0.0055, 0.9993, 0.6205], ["Si", 0.1669, 0.3289, 0.6202], ["Si", 0.3355, 0.6648, 0.621], ["Si", 0.3363, 0.1643, 0.6207], ["Si", 0.5008, 0.4954, 0.6212], ["Si", 0.6685, 0.8316, 0.6218], ["Si", 0.5027, 0.996, 0.6224], ["Si", 0.6715, 0.3339, 0.6234], ["Si", 0.8368, 0.667, 0.6201], ["Si", 0.8376, 0.1678, 0.622], ["C", 0.17, 0.6651, 0.606], ["C", 0.3385, 0.9988, 0.6067], ["C", 0.1695, 0.1641, 0.606], ["C", 0.3351, 0.4976, 0.6074], ["C", 0.5032, 0.8316, 0.607], ["C", 0.5043, 0.3319, 0.6073], ["C", 0.6679, 0.6651, 0.6073], ["C", 0.8365, 0.9994, 0.608], ["C", 0.6689, 0.1655, 0.6084], ["C", 0.8351, 0.4997, 0.607], ["C", 0.004, 0.8326, 0.6065], ["C", 0.0013, 0.3321, 0.6065], ["Si", 0.1672, 0.6663, 0.5637], ["Si", 0.3347, 1.0, 0.564], ["Si", 0.167, 0.1661, 0.5637], ["Si", 0.3337, 0.4996, 0.5643], ["Si", 0.5006, 0.8333, 0.5643], ["Si", 0.5011, 0.3332, 0.5644], ["Si", 0.6664, 0.6663, 0.5642], ["Si", 0.8337, 0.0001, 0.5645], ["Si", 0.6668, 0.1665, 0.5649], ["Si", 0.833, 0.4996, 0.5642], ["Si", 0.0007, 0.8333, 0.5637], ["Si", 0.9997, 0.3328, 0.564], ["C", 0.1667, 0.5, 0.5499], ["C", 0.3333, 0.8333, 0.5499], ["C", 0.1667, 1.0, 0.5499], ["C", 0.3333, 0.3333, 0.5499], ["C", 0.5, 0.6667, 0.5499], ["C", 0.5, 0.1667, 0.5499], ["C", 0.6667, 0.5, 0.5499], ["C", 0.8333, 0.8333, 0.5499], ["C", 0.6667, 1.0, 0.5499], ["C", 0.8333, 0.3333, 0.5499], ["C", 0.0, 0.6667, 0.5499], ["C", 0.0, 0.1667, 0.5499], ["Si", 0.1667, 0.5, 0.5069], ["Si", 0.3333, 0.8333, 0.5069], ["Si", 0.1667, 1.0, 0.5069], ["Si", 0.3333, 0.3333, 0.5069], ["Si", 0.5, 0.6667, 0.5069], ["Si", 0.5, 0.1667, 0.5069], ["Si", 0.6667, 0.5, 0.5069], ["Si", 0.8333, 0.8333, 0.5069], ["Si", 0.6667, 1.0, 0.5069], ["Si", 0.8333, 0.3333, 0.5069], ["Si", 0.0, 0.6667, 0.5069], ["Si", 0.0, 0.1667, 0.5069], ["C", 0.1667, 0.6667, 0.4926], ["C", 0.3333, 0.0, 0.4926], ["C", 0.1667, 0.1667, 0.4926], ["C", 0.3333, 0.5, 0.4926], ["C", 0.5, 0.8333, 0.4926], ["C", 0.5, 0.3333, 0.4926], ["C", 0.6667, 0.6667, 0.4926], ["C", 0.8333, 0.0, 0.4926], ["C", 0.6667, 0.1667, 0.4926], ["C", 0.8333, 0.5, 0.4926], ["C", 0.0, 0.8333, 0.4926], ["C", 0.0, 0.3333, 0.4926], ["Si", 0.1667, 0.6667, 0.4499], ["Si", 0.3333, 0.0, 0.4499], ["Si", 0.1667, 0.1667, 0.4499], ["Si", 0.3333, 0.5, 0.4499], ["Si", 0.5, 0.8333, 0.4499], ["Si", 0.5, 0.3333, 0.4499], ["Si", 0.6667, 0.6667, 0.4499], ["Si", 0.8333, 0.0, 0.4499], ["Si", 0.6667, 0.1667, 0.4499], ["Si", 0.8333, 0.5, 0.4499], ["Si", 0.0, 0.8333, 0.4499], ["Si", 0.0, 0.3333, 0.4499], ["C", 1.0, 0.5, 0.4357], ["C", 0.1667, 0.8333, 0.4357], ["C", 0.0, 0.0, 0.4357], ["C", 0.1667, 0.3333, 0.4357], ["C", 0.3333, 0.6667, 0.4357], ["C", 0.3333, 0.1667, 0.4357], ["C", 0.5, 0.5, 0.4357], ["C", 0.6667, 0.8333, 0.4357], ["C", 0.5, 1.0, 0.4357], ["C", 0.6667, 0.3333, 0.4357], ["C", 0.8333, 0.6667, 0.4357], ["C", 0.8333, 0.1667, 0.4357], ["Si", 1.0, 0.5, 0.3928], ["Si", 0.1667, 0.8333, 0.3928], ["Si", 0.0, 0.0, 0.3928], ["Si", 0.1667, 0.3333, 0.3928], ["Si", 0.3333, 0.6667, 0.3928], ["Si", 0.3333, 0.1667, 0.3928], ["Si", 0.5, 0.5, 0.3928], ["Si", 0.6667, 0.8333, 0.3928], ["Si", 0.5, 1.0, 0.3928], ["Si", 0.6667, 0.3333, 0.3928], ["Si", 0.8333, 0.6667, 0.3928], ["Si", 0.8333, 0.1667, 0.3928], ["C", 0.1667, 0.6667, 0.3785], ["C", 0.3333, 0.0, 0.3785], ["C", 0.1667, 0.1667, 0.3785], ["C", 0.3333, 0.5, 0.3785], ["C", 0.5, 0.8333, 0.3785], ["C", 0.5, 0.3333, 0.3785], ["C", 0.6667, 0.6667, 0.3785], ["C", 0.8333, 0.0, 0.3785], ["C", 0.6667, 0.1667, 0.3785], ["C", 0.8333, 0.5, 0.3785], ["C", 0.0, 0.8333, 0.3785], ["C", 0.0, 0.3333, 0.3785], ["H", 0.1667, 0.6667, 0.3543], ["H", 0.3333, 0.0, 0.3543], ["H", 0.1667, 0.1667, 0.3543], ["H", 0.3333, 0.5, 0.3543], ["H", 0.5, 0.8333, 0.3543], ["H", 0.5, 0.3333, 0.3543], ["H", 0.6667, 0.6667, 0.3543], ["H", 0.8333, 0.0, 0.3543], ["H", 0.6667, 0.1667, 0.3543], ["H", 0.8333, 0.5, 0.3543], ["H", 0.0, 0.8333, 0.3543], ["H", 0.0, 0.3333, 0.3543], ["Si", 0.9966, 0.5027, 0.9996], ["Si", 0.1639, 0.835, 0.9986], ["Si", 0.0016, 0.0044, 0.9988], ["Si", 0.1667, 0.3381, 0.9994], ["Si", 0.3304, 0.6701, 0.9995], ["Si", 0.3307, 0.1686, 0.9988], ["Si", 0.5002, 0.5077, 0.9991], ["Si", 0.6663, 0.8381, 0.0011], ["Si", 0.4969, 0.0018, 0.9986], ["Si", 0.6654, 0.3383, 0.9982], ["Si", 0.8328, 0.6737, 0.9988], ["Si", 0.8317, 0.1682, 0.9991], ["C", 0.1633, 0.6686, 0.0137], ["C", 0.3306, 0.0015, 0.0134], ["C", 0.1662, 0.1708, 0.0136], ["C", 0.3332, 0.5043, 0.0135], ["C", 0.4979, 0.8364, 0.0142], ["C", 0.4991, 0.3377, 0.0129], ["C", 0.6666, 0.6701, 0.0142], ["C", 0.8348, 0.0043, 0.0138], ["C", 0.6648, 0.17, 0.0124], ["C", 0.831, 0.5043, 0.0131], ["C", 0.9994, 0.8365, 0.0135], ["C", 0.9983, 0.3363, 0.0138], ["Si", 0.166, 0.6671, 0.0567], ["Si", 0.3327, 0.0, 0.0565], ["Si", 0.1665, 0.1673, 0.0566], ["Si", 0.3335, 0.5007, 0.0567], ["Si", 0.4993, 0.8339, 0.0569], ["Si", 0.4999, 0.3341, 0.0563], ["Si", 0.6667, 0.6668, 0.057], ["Si", 0.8341, 0.0011, 0.0568], ["Si", 0.6662, 0.1673, 0.0562], ["Si", 0.8328, 0.5007, 0.0565], ["Si", 0.0, 0.8338, 0.0566], ["Si", 0.9997, 0.3338, 0.0567], ["C", 0.1667, 0.5, 0.0712], ["C", 0.3333, 0.8333, 0.0712], ["C", 0.1667, 1.0, 0.0712], ["C", 0.3333, 0.3333, 0.0712], ["C", 0.5, 0.6667, 0.0712], ["C", 0.5, 0.1667, 0.0712], ["C", 0.6667, 0.5, 0.0712], ["C", 0.8333, 0.8333, 0.0712], ["C", 0.6667, 1.0, 0.0712], ["C", 0.8333, 0.3333, 0.0712], ["C", 0.0, 0.6667, 0.0712], ["C", 0.0, 0.1667, 0.0712], ["Si", 0.1667, 0.5, 0.1141], ["Si", 0.3333, 0.8333, 0.1141], ["Si", 0.1667, 1.0, 0.1141], ["Si", 0.3333, 0.3333, 0.1141], ["Si", 0.5, 0.6667, 0.1141], ["Si", 0.5, 0.1667, 0.1141], ["Si", 0.6667, 0.5, 0.1141], ["Si", 0.8333, 0.8333, 0.1141], ["Si", 0.6667, 1.0, 0.1141], ["Si", 0.8333, 0.3333, 0.1141], ["Si", 0.0, 0.6667, 0.1141], ["Si", 0.0, 0.1667, 0.1141], ["C", 0.1667, 0.6667, 0.1284], ["C", 0.3333, 0.0, 0.1284], ["C", 0.1667, 0.1667, 0.1284], ["C", 0.3333, 0.5, 0.1284], ["C", 0.5, 0.8333, 0.1284], ["C", 0.5, 0.3333, 0.1284], ["C", 0.6667, 0.6667, 0.1284], ["C", 0.8333, 0.0, 0.1284], ["C", 0.6667, 0.1667, 0.1284], ["C", 0.8333, 0.5, 0.1284], ["C", 0.0, 0.8333, 0.1284], ["C", 0.0, 0.3333, 0.1284], ["Si", 0.1667, 0.6667, 0.1712], ["Si", 0.3333, 0.0, 0.1712], ["Si", 0.1667, 0.1667, 0.1712], ["Si", 0.3333, 0.5, 0.1712], ["Si", 0.5, 0.8333, 0.1712], ["Si", 0.5, 0.3333, 0.1712], ["Si", 0.6667, 0.6667, 0.1712], ["Si", 0.8333, 0.0, 0.1712], ["Si", 0.6667, 0.1667, 0.1712], ["Si", 0.8333, 0.5, 0.1712], ["Si", 0.0, 0.8333, 0.1712], ["Si", 0.0, 0.3333, 0.1712], ["C", 1.0, 0.5, 0.1853], ["C", 0.1667, 0.8333, 0.1853], ["C", 0.0, 0.0, 0.1853], ["C", 0.1667, 0.3333, 0.1853], ["C", 0.3333, 0.6667, 0.1853], ["C", 0.3333, 0.1667, 0.1853], ["C", 0.5, 0.5, 0.1853], ["C", 0.6667, 0.8333, 0.1853], ["C", 0.5, 1.0, 0.1853], ["C", 0.6667, 0.3333, 0.1853], ["C", 0.8333, 0.6667, 0.1853], ["C", 0.8333, 0.1667, 0.1853], ["Si", 1.0, 0.5, 0.2282], ["Si", 0.1667, 0.8333, 0.2282], ["Si", 0.0, 0.0, 0.2282], ["Si", 0.1667, 0.3333, 0.2282], ["Si", 0.3333, 0.6667, 0.2282], ["Si", 0.3333, 0.1667, 0.2282], ["Si", 0.5, 0.5, 0.2282], ["Si", 0.6667, 0.8333, 0.2282], ["Si", 0.5, 1.0, 0.2282], ["Si", 0.6667, 0.3333, 0.2282], ["Si", 0.8333, 0.6667, 0.2282], ["Si", 0.8333, 0.1667, 0.2282], ["C", 0.1667, 0.6667, 0.2425], ["C", 0.3333, 0.0, 0.2425], ["C", 0.1667, 0.1667, 0.2425], ["C", 0.3333, 0.5, 0.2425], ["C", 0.5, 0.8333, 0.2425], ["C", 0.5, 0.3333, 0.2425], ["C", 0.6667, 0.6667, 0.2425], ["C", 0.8333, 0.0, 0.2425], ["C", 0.6667, 0.1667, 0.2425], ["C", 0.8333, 0.5, 0.2425], ["C", 0.0, 0.8333, 0.2425], ["C", 0.0, 0.3333, 0.2425], ["H", 0.1667, 0.6667, 0.2668], ["H", 0.3333, 0.0, 0.2668], ["H", 0.1667, 0.1667, 0.2668], ["H", 0.3333, 0.5, 0.2668], ["H", 0.5, 0.8333, 0.2668], ["H", 0.5, 0.3333, 0.2668], ["H", 0.6667, 0.6667, 0.2668], ["H", 0.8333, 0.0, 0.2668], ["H", 0.6667, 0.1667, 0.2668], ["H", 0.8333, 0.5, 0.2668], ["H", 0.0, 0.8333, 0.2668], ["H", 0.0, 0.3333, 0.2668], ["O", 0.294, 0.6577, 0.7241], ["O", 0.4003, 0.2837, 0.8945], ["O", 0.4153, 0.1415, 0.7236], ["Zr", 0.3327, 0.8062, 0.689], ["O", 0.3259, 0.7688, 0.7781], ["O", 0.8427, 0.6845, 0.6579], ["O", 0.0201, 0.3201, 0.7119], ["O", 0.3346, 0.1757, 0.9619], ["O", 0.5074, 0.4919, 0.6589], ["O", 0.6502, 0.3311, 0.7695], ["O", 0.9819, 0.9586, 0.7802], ["Zr", 0.7586, 0.5227, 0.7474], ["O", 0.066, 0.9913, 0.7181], ["O", 0.4357, 0.5958, 0.7825], ["Zr", 0.833, 0.907, 0.868], ["O", 0.2607, 0.9554, 0.908], ["Sc", 0.1253, 0.1041, 0.8111], ["Zr", 0.5508, 0.244, 0.8134], ["O", 0.3381, 0.1633, 0.6572], ["O", 0.3206, 0.677, 0.9626], ["O", 0.8538, 0.0256, 0.7122], ["O", 0.9213, 0.5199, 0.7222], ["Sc", 0.3205, 0.9252, 0.8075], ["O", 0.5157, 0.8118, 0.9144], ["Zr", 0.8707, 0.3672, 0.6897], ["Zr", 0.0624, 0.173, 0.6909], ["O", 0.6108, 0.4709, 0.7129], ["O", 0.8346, 0.8547, 0.913], ["O", 0.2525, 0.6929, 0.8933], ["Zr", 0.2755, 0.0838, 0.8732], ["O", 0.9821, 0.4949, 0.9618], ["O", 0.4257, 0.0856, 0.8433], ["Zr", 0.8387, 0.883, 0.7459], ["O", 0.2511, 0.2362, 0.8437], ["O", 0.3769, 0.5422, 0.8521], ["Zr", 0.347, 0.8332, 0.9344], ["O", 0.1262, 0.4995, 0.7796], ["O", 0.0917, 0.4435, 0.8387], ["Zr", 0.9577, 0.7633, 0.8048], ["O", 0.177, 0.2316, 0.7717], ["Sc", 0.4649, 0.7602, 0.871], ["O", 0.7478, 0.2587, 0.8265], ["Zr", 0.6393, 0.7137, 0.93], ["O", 0.6679, 0.8362, 0.9647], ["Zr", 0.0448, 0.8976, 0.9281], ["O", 0.62, 0.6999, 0.8783], ["Zr", 0.2382, 0.1067, 0.7473], ["O", 0.937, 0.5764, 0.779], ["O", 0.1781, 0.8304, 0.6566], ["Zr", 0.4828, 0.7539, 0.7533], ["O", 0.0314, 0.2452, 0.9008], ["O", 0.8414, 0.171, 0.6598], ["Sc", 0.4831, 0.3373, 0.9391], ["O", 0.8352, 0.6825, 0.9607], ["O", 0.6171, 0.7482, 0.7205], ["Zr", 0.9951, 0.3232, 0.9378], ["O", 0.8486, 0.7307, 0.7144], ["O", 0.3336, 0.6727, 0.6579], ["O", 0.1454, 0.8498, 0.7717], ["O", 0.7108, 0.1955, 0.7124], ["Zr", 0.0249, 0.8347, 0.6862], ["Sc", 0.8326, 0.5237, 0.934], ["Zr", 0.7384, 0.0591, 0.8099], ["O", 0.1621, 0.3474, 0.9623], ["O", 0.6844, 0.3403, 0.6606], ["O", 0.0146, 0.9948, 0.6584], ["O", 0.9996, 0.4982, 0.6568], ["O", 0.8928, 0.2359, 0.7822], ["O", 0.9748, 0.6993, 0.9055], ["Sc", 0.4454, 0.2931, 0.6904], ["O", 0.0614, 0.0049, 0.8838], ["Sc", 0.1013, 0.2784, 0.8611], ["O", 0.1622, 0.7995, 0.7123], ["Sc", 0.57, 0.1272, 0.7458], ["O", 0.4835, 0.9913, 0.9616], ["O", 0.554, 0.0528, 0.7912], ["Zr", 0.6613, 0.652, 0.6866], ["O", 0.8418, 0.7899, 0.8363], ["O", 0.1451, 0.9332, 0.8281], ["O", 0.8375, 0.1725, 0.9618], ["O", 0.6444, 0.5138, 0.9107], ["Sc", 0.0658, 0.3182, 0.7562], ["Zr", 0.5196, 0.4775, 0.8699], ["O", 0.7799, 0.6908, 0.7717], ["O", 0.978, 0.6127, 0.8355], ["Zr", 0.2984, 0.5913, 0.8133], ["Zr", 0.1361, 0.6766, 0.7512], ["O", 0.9266, 0.4328, 0.9042], ["O", 0.5007, 0.9768, 0.6599], ["O", 0.0147, 0.0023, 0.9619], ["O", 0.5068, 0.5192, 0.961], ["O", 0.1624, 0.832, 0.9606], ["O", 0.5029, 0.9272, 0.7203], ["O", 0.1543, 0.308, 0.6564], ["O", 0.3461, 0.7742, 0.8344], ["Zr", 0.052, 0.6046, 0.8791], ["Zr", 0.9343, 0.4256, 0.8097], ["O", 0.9493, 0.1062, 0.835], ["O", 0.6684, 0.8271, 0.6595], ["O", 0.3529, 0.1287, 0.7871], ["O", 0.594, 0.4261, 0.8348], ["O", 0.6909, 0.9153, 0.7722], ["Sc", 0.6819, 0.0106, 0.6903], ["O", 0.6654, 0.3536, 0.9601], ["O", 0.6666, 0.9374, 0.8481], ["O", 0.2584, 0.2582, 0.7126]]}, "structure_after_r2scan": {"lattice_angstrom": [[9.228, 5.328, 0.0], [-9.228, 5.328, 0.0], [0.0, 0.0, 44.125]], "sites_fractional": [["Si", 0.0027, 0.4995, 0.6206], ["Si", 0.1712, 0.831, 0.6196], ["Si", 0.0041, 0.9983, 0.6207], ["Si", 0.1658, 0.3281, 0.6207], ["Si", 0.3341, 0.6637, 0.6213], ["Si", 0.3348, 0.1635, 0.6212], ["Si", 0.4991, 0.4941, 0.6214], ["Si", 0.6668, 0.8304, 0.6221], ["Si", 0.5007, 0.9947, 0.6226], ["Si", 0.6707, 0.3328, 0.6235], ["Si", 0.8357, 0.6658, 0.6204], ["Si", 0.8365, 0.1665, 0.6222], ["C", 0.1689, 0.6644, 0.6063], ["C", 0.3369, 0.9982, 0.6071], ["C", 0.1684, 0.1635, 0.6064], ["C", 0.3338, 0.4967, 0.6077], ["C", 0.5018, 0.8306, 0.6072], ["C", 0.503, 0.3308, 0.6077], ["C", 0.6667, 0.664, 0.6077], ["C", 0.8351, 0.9982, 0.6083], ["C", 0.6677, 0.1641, 0.6087], ["C", 0.8346, 0.499, 0.6073], ["C", 0.0028, 0.8317, 0.6068], ["C", 0.0006, 0.3314, 0.6068], ["Si", 0.1671, 0.6661, 0.5638], ["Si", 0.3345, 0.9999, 0.5642], ["Si", 0.1669, 0.166, 0.5639], ["Si", 0.3334, 0.4994, 0.5643], ["Si", 0.5004, 0.833, 0.5643], ["Si", 0.5009, 0.3329, 0.5645], ["Si", 0.6662, 0.666, 0.5643], ["Si", 0.8335, 0.9999, 0.5645], ["Si", 0.6666, 0.1662, 0.5649], ["Si", 0.833, 0.4995, 0.5643], ["Si", 0.0006, 0.8331, 0.5638], ["Si", 0.9997, 0.3327, 0.5641], ["C", 0.1667, 0.5, 0.5499], ["C", 0.3333, 0.8333, 0.5499], ["C", 0.1667, 1.0, 0.5499], ["C", 0.3333, 0.3333, 0.5499], ["C", 0.5, 0.6667, 0.5499], ["C", 0.5, 0.1667, 0.5499], ["C", 0.6667, 0.5, 0.5499], ["C", 0.8333, 0.8333, 0.5499], ["C", 0.6667, 1.0, 0.5499], ["C", 0.8333, 0.3333, 0.5499], ["C", 0.0, 0.6667, 0.5499], ["C", 0.0, 0.1667, 0.5499], ["Si", 0.1667, 0.5, 0.5069], ["Si", 0.3333, 0.8333, 0.5069], ["Si", 0.1667, 1.0, 0.5069], ["Si", 0.3333, 0.3333, 0.5069], ["Si", 0.5, 0.6667, 0.5069], ["Si", 0.5, 0.1667, 0.5069], ["Si", 0.6667, 0.5, 0.5069], ["Si", 0.8333, 0.8333, 0.5069], ["Si", 0.6667, 1.0, 0.5069], ["Si", 0.8333, 0.3333, 0.5069], ["Si", 0.0, 0.6667, 0.5069], ["Si", 0.0, 0.1667, 0.5069], ["C", 0.1667, 0.6667, 0.4926], ["C", 0.3333, 0.0, 0.4926], ["C", 0.1667, 0.1667, 0.4926], ["C", 0.3333, 0.5, 0.4926], ["C", 0.5, 0.8333, 0.4926], ["C", 0.5, 0.3333, 0.4926], ["C", 0.6667, 0.6667, 0.4926], ["C", 0.8333, 0.0, 0.4926], ["C", 0.6667, 0.1667, 0.4926], ["C", 0.8333, 0.5, 0.4926], ["C", 0.0, 0.8333, 0.4926], ["C", 0.0, 0.3333, 0.4926], ["Si", 0.1667, 0.6667, 0.4499], ["Si", 0.3333, 0.0, 0.4499], ["Si", 0.1667, 0.1667, 0.4499], ["Si", 0.3333, 0.5, 0.4499], ["Si", 0.5, 0.8333, 0.4499], ["Si", 0.5, 0.3333, 0.4499], ["Si", 0.6667, 0.6667, 0.4499], ["Si", 0.8333, 0.0, 0.4499], ["Si", 0.6667, 0.1667, 0.4499], ["Si", 0.8333, 0.5, 0.4499], ["Si", 0.0, 0.8333, 0.4499], ["Si", 0.0, 0.3333, 0.4499], ["C", 1.0, 0.5, 0.4357], ["C", 0.1667, 0.8333, 0.4357], ["C", 0.0, 0.0, 0.4357], ["C", 0.1667, 0.3333, 0.4357], ["C", 0.3333, 0.6667, 0.4357], ["C", 0.3333, 0.1667, 0.4357], ["C", 0.5, 0.5, 0.4357], ["C", 0.6667, 0.8333, 0.4357], ["C", 0.5, 1.0, 0.4357], ["C", 0.6667, 0.3333, 0.4357], ["C", 0.8333, 0.6667, 0.4357], ["C", 0.8333, 0.1667, 0.4357], ["Si", 1.0, 0.5, 0.3928], ["Si", 0.1667, 0.8333, 0.3928], ["Si", 0.0, 0.0, 0.3928], ["Si", 0.1667, 0.3333, 0.3928], ["Si", 0.3333, 0.6667, 0.3928], ["Si", 0.3333, 0.1667, 0.3928], ["Si", 0.5, 0.5, 0.3928], ["Si", 0.6667, 0.8333, 0.3928], ["Si", 0.5, 1.0, 0.3928], ["Si", 0.6667, 0.3333, 0.3928], ["Si", 0.8333, 0.6667, 0.3928], ["Si", 0.8333, 0.1667, 0.3928], ["C", 0.1667, 0.6667, 0.3785], ["C", 0.3333, 0.0, 0.3785], ["C", 0.1667, 0.1667, 0.3785], ["C", 0.3333, 0.5, 0.3785], ["C", 0.5, 0.8333, 0.3785], ["C", 0.5, 0.3333, 0.3785], ["C", 0.6667, 0.6667, 0.3785], ["C", 0.8333, 0.0, 0.3785], ["C", 0.6667, 0.1667, 0.3785], ["C", 0.8333, 0.5, 0.3785], ["C", 0.0, 0.8333, 0.3785], ["C", 0.0, 0.3333, 0.3785], ["H", 0.1667, 0.6667, 0.3543], ["H", 0.3333, 0.0, 0.3543], ["H", 0.1667, 0.1667, 0.3543], ["H", 0.3333, 0.5, 0.3543], ["H", 0.5, 0.8333, 0.3543], ["H", 0.5, 0.3333, 0.3543], ["H", 0.6667, 0.6667, 0.3543], ["H", 0.8333, 0.0, 0.3543], ["H", 0.6667, 0.1667, 0.3543], ["H", 0.8333, 0.5, 0.3543], ["H", 0.0, 0.8333, 0.3543], ["H", 0.0, 0.3333, 0.3543], ["Si", 0.9962, 0.5013, 0.0001], ["Si", 0.1639, 0.8345, 0.9991], ["Si", 0.0014, 0.0029, 0.9994], ["Si", 0.1656, 0.3368, 0.9998], ["Si", 0.33, 0.6693, 0.0], ["Si", 0.3308, 0.1686, 0.9994], ["Si", 0.4995, 0.5064, 0.9995], ["Si", 0.6658, 0.8365, 0.0014], ["Si", 0.4964, 0.0005, 0.9991], ["Si", 0.665, 0.3372, 0.9988], ["Si", 0.8325, 0.6722, 0.9993], ["Si", 0.8312, 0.1672, 0.9997], ["C", 0.1631, 0.6678, 0.0139], ["C", 0.3307, 0.0013, 0.0136], ["C", 0.1658, 0.17, 0.0138], ["C", 0.3325, 0.5032, 0.0136], ["C", 0.498, 0.8355, 0.0144], ["C", 0.499, 0.3371, 0.0133], ["C", 0.6662, 0.669, 0.0144], ["C", 0.8342, 0.0029, 0.014], ["C", 0.6643, 0.1689, 0.0127], ["C", 0.8308, 0.5032, 0.0135], ["C", 0.9992, 0.8355, 0.0138], ["C", 0.9979, 0.3352, 0.0142], ["Si", 0.1658, 0.6669, 0.0568], ["Si", 0.3326, 0.9999, 0.0565], ["Si", 0.1664, 0.1671, 0.0567], ["Si", 0.3333, 0.5005, 0.0567], ["Si", 0.4993, 0.8337, 0.0569], ["Si", 0.4999, 0.3341, 0.0565], ["Si", 0.6666, 0.6665, 0.057], ["Si", 0.834, 0.0008, 0.0568], ["Si", 0.666, 0.167, 0.0564], ["Si", 0.8327, 0.5006, 0.0567], ["Si", 0.9999, 0.8335, 0.0567], ["Si", 0.9996, 0.3336, 0.0569], ["C", 0.1667, 0.5, 0.0712], ["C", 0.3333, 0.8333, 0.0712], ["C", 0.1667, 1.0, 0.0712], ["C", 0.3333, 0.3333, 0.0712], ["C", 0.5, 0.6667, 0.0712], ["C", 0.5, 0.1667, 0.0712], ["C", 0.6667, 0.5, 0.0712], ["C", 0.8333, 0.8333, 0.0712], ["C", 0.6667, 1.0, 0.0712], ["C", 0.8333, 0.3333, 0.0712], ["C", 0.0, 0.6667, 0.0712], ["C", 0.0, 0.1667, 0.0712], ["Si", 0.1667, 0.5, 0.1141], ["Si", 0.3333, 0.8333, 0.1141], ["Si", 0.1667, 1.0, 0.1141], ["Si", 0.3333, 0.3333, 0.1141], ["Si", 0.5, 0.6667, 0.1141], ["Si", 0.5, 0.1667, 0.1141], ["Si", 0.6667, 0.5, 0.1141], ["Si", 0.8333, 0.8333, 0.1141], ["Si", 0.6667, 1.0, 0.1141], ["Si", 0.8333, 0.3333, 0.1141], ["Si", 0.0, 0.6667, 0.1141], ["Si", 0.0, 0.1667, 0.1141], ["C", 0.1667, 0.6667, 0.1284], ["C", 0.3333, 0.0, 0.1284], ["C", 0.1667, 0.1667, 0.1284], ["C", 0.3333, 0.5, 0.1284], ["C", 0.5, 0.8333, 0.1284], ["C", 0.5, 0.3333, 0.1284], ["C", 0.6667, 0.6667, 0.1284], ["C", 0.8333, 0.0, 0.1284], ["C", 0.6667, 0.1667, 0.1284], ["C", 0.8333, 0.5, 0.1284], ["C", 0.0, 0.8333, 0.1284], ["C", 0.0, 0.3333, 0.1284], ["Si", 0.1667, 0.6667, 0.1712], ["Si", 0.3333, 0.0, 0.1712], ["Si", 0.1667, 0.1667, 0.1712], ["Si", 0.3333, 0.5, 0.1712], ["Si", 0.5, 0.8333, 0.1712], ["Si", 0.5, 0.3333, 0.1712], ["Si", 0.6667, 0.6667, 0.1712], ["Si", 0.8333, 0.0, 0.1712], ["Si", 0.6667, 0.1667, 0.1712], ["Si", 0.8333, 0.5, 0.1712], ["Si", 0.0, 0.8333, 0.1712], ["Si", 0.0, 0.3333, 0.1712], ["C", 1.0, 0.5, 0.1853], ["C", 0.1667, 0.8333, 0.1853], ["C", 0.0, 0.0, 0.1853], ["C", 0.1667, 0.3333, 0.1853], ["C", 0.3333, 0.6667, 0.1853], ["C", 0.3333, 0.1667, 0.1853], ["C", 0.5, 0.5, 0.1853], ["C", 0.6667, 0.8333, 0.1853], ["C", 0.5, 1.0, 0.1853], ["C", 0.6667, 0.3333, 0.1853], ["C", 0.8333, 0.6667, 0.1853], ["C", 0.8333, 0.1667, 0.1853], ["Si", 1.0, 0.5, 0.2282], ["Si", 0.1667, 0.8333, 0.2282], ["Si", 0.0, 0.0, 0.2282], ["Si", 0.1667, 0.3333, 0.2282], ["Si", 0.3333, 0.6667, 0.2282], ["Si", 0.3333, 0.1667, 0.2282], ["Si", 0.5, 0.5, 0.2282], ["Si", 0.6667, 0.8333, 0.2282], ["Si", 0.5, 1.0, 0.2282], ["Si", 0.6667, 0.3333, 0.2282], ["Si", 0.8333, 0.6667, 0.2282], ["Si", 0.8333, 0.1667, 0.2282], ["C", 0.1667, 0.6667, 0.2425], ["C", 0.3333, 0.0, 0.2425], ["C", 0.1667, 0.1667, 0.2425], ["C", 0.3333, 0.5, 0.2425], ["C", 0.5, 0.8333, 0.2425], ["C", 0.5, 0.3333, 0.2425], ["C", 0.6667, 0.6667, 0.2425], ["C", 0.8333, 0.0, 0.2425], ["C", 0.6667, 0.1667, 0.2425], ["C", 0.8333, 0.5, 0.2425], ["C", 0.0, 0.8333, 0.2425], ["C", 0.0, 0.3333, 0.2425], ["H", 0.1667, 0.6667, 0.2668], ["H", 0.3333, 0.0, 0.2668], ["H", 0.1667, 0.1667, 0.2668], ["H", 0.3333, 0.5, 0.2668], ["H", 0.5, 0.8333, 0.2668], ["H", 0.5, 0.3333, 0.2668], ["H", 0.6667, 0.6667, 0.2668], ["H", 0.8333, 0.0, 0.2668], ["H", 0.6667, 0.1667, 0.2668], ["H", 0.8333, 0.5, 0.2668], ["H", 0.0, 0.8333, 0.2668], ["H", 0.0, 0.3333, 0.2668], ["O", 0.2899, 0.6543, 0.7242], ["O", 0.3989, 0.2833, 0.8946], ["O", 0.4111, 0.1426, 0.7241], ["Zr", 0.3278, 0.8024, 0.6886], ["O", 0.3215, 0.7624, 0.7784], ["O", 0.8406, 0.6823, 0.6583], ["O", 0.0125, 0.3138, 0.7121], ["O", 0.3363, 0.1774, 0.9626], ["O", 0.504, 0.49, 0.6593], ["O", 0.6443, 0.3258, 0.7693], ["O", 0.9769, 0.9525, 0.7805], ["Zr", 0.7537, 0.5178, 0.7473], ["O", 0.0619, 0.9884, 0.7184], ["O", 0.435, 0.5933, 0.7832], ["Zr", 0.8325, 0.9024, 0.8684], ["O", 0.2642, 0.9586, 0.9088], ["Sc", 0.1198, 0.0964, 0.8116], ["Zr", 0.547, 0.2375, 0.8131], ["O", 0.3342, 0.1617, 0.6579], ["O", 0.3206, 0.6765, 0.9631], ["O", 0.8472, 0.0204, 0.7127], ["O", 0.917, 0.5139, 0.7226], ["Sc", 0.3161, 0.9188, 0.8077], ["O", 0.514, 0.8081, 0.9147], ["Zr", 0.8669, 0.3643, 0.6891], ["Zr", 0.0565, 0.1699, 0.6904], ["O", 0.6041, 0.4686, 0.7134], ["O", 0.8354, 0.8531, 0.9136], ["O", 0.2509, 0.6888, 0.8942], ["Zr", 0.2742, 0.0812, 0.8732], ["O", 0.9799, 0.4911, 0.9624], ["O", 0.424, 0.0807, 0.8433], ["Zr", 0.833, 0.8773, 0.7462], ["O", 0.2445, 0.2294, 0.8442], ["O", 0.3778, 0.5401, 0.8523], ["Zr", 0.3459, 0.8315, 0.935], ["O", 0.122, 0.4929, 0.7799], ["O", 0.0882, 0.438, 0.8393], ["Zr", 0.9524, 0.7543, 0.8051], ["O", 0.1729, 0.2284, 0.773], ["Sc", 0.4652, 0.7584, 0.8712], ["O", 0.744, 0.2516, 0.8266], ["Zr", 0.6393, 0.7115, 0.9304], ["O", 0.6668, 0.8331, 0.9649], ["Zr", 0.046, 0.8972, 0.9285], ["O", 0.6193, 0.6967, 0.8793], ["Zr", 0.2332, 0.1061, 0.7476], ["O", 0.9294, 0.5666, 0.7794], ["O", 0.1752, 0.8288, 0.6572], ["Zr", 0.4777, 0.7474, 0.7532], ["O", 0.0241, 0.2358, 0.9013], ["O", 0.8407, 0.1685, 0.6603], ["Sc", 0.4834, 0.3354, 0.9391], ["O", 0.8346, 0.6792, 0.9613], ["O", 0.6134, 0.7399, 0.7213], ["Zr", 0.9932, 0.3194, 0.9382], ["O", 0.8457, 0.7275, 0.7147], ["O", 0.3316, 0.6697, 0.6583], ["O", 0.1375, 0.8384, 0.773], ["O", 0.7077, 0.1923, 0.7126], ["Zr", 0.0221, 0.8325, 0.6863], ["Sc", 0.8325, 0.5213, 0.9343], ["Zr", 0.7348, 0.0534, 0.81], ["O", 0.1596, 0.345, 0.9627], ["O", 0.6845, 0.3391, 0.6608], ["O", 0.011, 0.9925, 0.6588], ["O", 0.9996, 0.4978, 0.6574], ["O", 0.893, 0.2286, 0.7833], ["O", 0.9786, 0.6979, 0.9066], ["Sc", 0.4368, 0.2932, 0.6909], ["O", 0.0613, 0.0022, 0.8844], ["Sc", 0.0947, 0.2712, 0.8615], ["O", 0.1588, 0.7977, 0.7131], ["Sc", 0.565, 0.1229, 0.7453], ["O", 0.4824, 0.9886, 0.9621], ["O", 0.5496, 0.0476, 0.7911], ["Zr", 0.6594, 0.65, 0.6863], ["O", 0.8408, 0.7818, 0.8374], ["O", 0.142, 0.927, 0.8289], ["O", 0.8367, 0.1716, 0.9625], ["O", 0.6445, 0.5104, 0.9111], ["Sc", 0.062, 0.3128, 0.756], ["Zr", 0.521, 0.4752, 0.8698], ["O", 0.776, 0.6847, 0.7722], ["O", 0.9731, 0.605, 0.8358], ["Zr", 0.2957, 0.5865, 0.8136], ["Zr", 0.1309, 0.67, 0.7513], ["O", 0.9266, 0.4313, 0.9046], ["O", 0.4969, 0.9753, 0.6603], ["O", 0.0152, 0.9998, 0.9625], ["O", 0.507, 0.5168, 0.9614], ["O", 0.162, 0.8311, 0.9613], ["O", 0.4997, 0.9229, 0.7205], ["O", 0.154, 0.3081, 0.6571], ["O", 0.3394, 0.7676, 0.8351], ["Zr", 0.0518, 0.6021, 0.8793], ["Zr", 0.9308, 0.4191, 0.8099], ["O", 0.9442, 0.0976, 0.8359], ["O", 0.6659, 0.8255, 0.66], ["O", 0.3452, 0.1205, 0.7873], ["O", 0.5942, 0.4181, 0.8353], ["O", 0.6848, 0.9076, 0.7726], ["Sc", 0.6774, 0.0082, 0.6899], ["O", 0.6645, 0.3526, 0.9608], ["O", 0.6638, 0.932, 0.8484], ["O", 0.2506, 0.258, 0.7138]]}, "definitions": "The barrier for holes is the channel's valence edge less the insulator's, and that for electrons is the insulator's conduction edge less the channel's. By our own rule, the glass's valence edge passes over one filled level for every 20 anions, which in oxides usually puts it 0.2 to 0.7 eV under the highest, and with nitrogen can put it further. Its conduction edge passes over up to as many empty levels that are spread over fewer than ten atoms.", "run_times": ["r²SCAN and HSE06 on the channel's crystal (8 atoms): 8 s on 16 vCPUs (Intel Xeon).", "melt, quench and vibrations of the glass with PET-MAD, 6 runs (97 atoms): 780 to 2,124 s each on 4 vCPUs (AMD EPYC, Intel Xeon).", "r²SCAN relaxation of the glass in the DFT code, 6 runs (97 atoms): 97 to 454 s each on 16 vCPUs (Intel Xeon).", "levels of the glass in the DFT code, once with HSE06 and twice with dielectric-dependent PBE0, 6 runs (97 atoms): 196 to 343 s each on 16 vCPUs (AMD EPYC, Intel Xeon).", "melt and quench of the insulator on the channel with PET-MAD, 10 runs (274 atoms): 585 to 1,461 s each on 16 vCPUs (AMD EPYC, Intel Xeon).", "r²SCAN relaxation of the stack in the DFT code, 10 runs (370 atoms): 207 to 646 s each on 16 vCPUs (AMD EPYC, Intel Xeon)."]}